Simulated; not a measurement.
{"formula": "La6Pd13Zn4", "space_group": "Im-3m", "property": "phonon-limited electrical resistivity", "method": {"name": "Harmonic phonons and their coupling to the electrons by linear response in r²SCAN, without spin–orbit coupling, and then the Boltzmann equation, whose result our own script scales to the converged plasma energy", "program": "dft", "known_error": "In our tests it gave 0.35 to 1.6 times the measured resistivities of 37 compounds, and typically 0.85 times."}, "notes": ["The mesh of phonons stands for a supercell 17 Å wide. The electrons' smearing of 0.4 eV, with which the phonons were calculated, can hide a weak charge-density wave. For the sums over the Fermi surface, the phonons and their coupling were interpolated onto a much denser mesh.", "The wire is a square one along an edge of the cubic cell, whose walls scatter every electron diffusely. Wires in other directions may differ: in our two tests on cubic metals, they gave up to 7% more in NiAl, and about twice as much in ReO₃.", "The mean free path isn't scaled to the converged plasma energy, and its convergence with the mesh for the Fermi surface wasn't checked. With an eighth of the points on the mesh for the Fermi surface, the resistivity comes out within 1%, and the wire's differs by under 1%. The full mesh's density of states is within 3% of the converged one. The phonons' own mesh wasn't refined.", "In our tests on 20 superconductors, λ in r²SCAN was typically 1.5 times the value inferred from experiment."], "values": {"resistivity_300K_microohm_cm": 43, "resistivity_rise_300K_percent_per_K": 0.34, "resistivity_77K_microohm_cm": 9.0, "resistivity_of_8nm_wire_along_best_of_three_axes_300K_microohm_cm": 72, "current_weighted_mean_free_path_300K_nm": 6.8, "drude_lifetime_300K_fs": 16, "electronic_thermal_conductivity_by_wiedemann_franz_300K_W_per_m_K": 17, "plasma_energy_eV": 2.7, "root_mean_square_fermi_speed_1e6_m_per_s": 0.38, "states_of_both_spins_at_fermi_level_per_eV_per_atom": 0.37, "electron_phonon_coupling_lambda": 0.25, "transport_electron_phonon_coupling": 0.25, "phonon_energy_below_which_half_of_the_transport_coupling_lies_meV": 10, "phonon_energy_below_which_half_of_the_resistivity_at_77K_lies_meV": 9.5}, "structure": {"cell": {"a": 9.713}, "sites": [["La", "12e", 0.3046, 0, 0], ["Pd", "2a", 0, 0, 0], ["Pd", "24h", 0, 0.3286, 0.3286], ["Zn", "8c", 0.25, 0.25, 0.25]], "relaxed_in": "r²SCAN", "starting_structure": "a calculated one from the Materials Project"}, "ground_state": {"method": "r²SCAN", "program": "dft", "energy_above_hull_meV_per_atom": 0, "magnetic_order": "none"}, "notes_on_the_results": {"notes": ["In μΩ cm, the resistivity is 1207 times the transport coupling, λ_tr, over the square of the plasma energy in eV, times 0.98 for how fully 300 K excites the phonons, and times 1.04 for the rest: the current favours the states that scatter least, and the bands change within kT of the Fermi level. The rise with temperature and the value at 77 K are by Ziman's formula, which at 77 K lay 10 to 80% above the full Boltzmann equation in our tests."]}, "run_times": {"this_property": ["r²SCAN single point, 2 runs (23 atoms): 10 s (3×3×3 k-mesh) and 16 s (6×6×6 k-mesh) on 4 vCPUs (AMD EPYC).", "r²SCAN relaxation (23 atoms, 5×5×5 k-mesh, 2 steps): 8 s on 16 vCPUs (AMD EPYC).", "r²SCAN DFPT electron–phonon coupling with its ground state, Boltzmann resistivity and Eliashberg equations (23 atoms, 4×4×4 k-mesh, 2×2×2 q-mesh, 10×10×10 fine k- and q-mesh): 52 min on 60 vCPUs (AMD EPYC).", "Together these used 52 vCPU-hours."]}}